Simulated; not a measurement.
{"formula": "HfTiSb", "space_group": "Pnma", "property": "Mössbauer parameters", "of": {"nucleus": "121Sb"}, "method": {"name": "r²SCAN", "program": "dft", "known_error": "In our tests its isomer shifts missed 16 measured ones by 0.5 mm/s on average, and its quadrupole couplings missed 83 measured ones of various elements, three of them Sb's, by 10% in the median."}, "notes": ["The parameters are for atoms at rest. Velocities are for the γ ray of 37.13 keV. The coupling is eQVzz, for the ground level's tabulated quadrupole moment Q of −543 mb (Stone, IAEA, INDC(NDS)-0833, 2021).", "The hyperfine field rests on the calculated magnetic order, leaves out its orbital and dipolar parts, and isn't given as a value. At Sb in Pd₂MnSb it was 15% too large (Phys. Rev. C 13, OSTI 7362589).", "The isomer shift is against InSb, from the density at the nucleus by a straight line that is fitted to the measured shifts of 16 sites. In our tests that line put InSb itself at +0.47 mm/s, and not at zero. How well it ranks similar crystals hasn't been tested.", "Spin–orbit coupling is left out, which can move the gradients at and beside Hf and Sb. In our tests it moved some heavy elements' by next to nothing, and Bi's in Bi₂Se₃ by over half.", "The gradients are those of the magnetic state, whose order, uneven filling of the orbitals or slight distortion can give a site a gradient or an asymmetry that the structure's symmetry forbids."], "caution": "The crystal's structure or ground state is in some doubt; see the notes after the results.", "values": {"sites": {"Sb": {"isomer_shift_mm_per_s": 2.59, "quadrupole_coupling_mm_per_s": -2.9, "Vzz_1e21_V_per_m2": 6.6, "asymmetry": 0.18, "Vzz_axis": "at 76° to its shortest bond (to Ti)", "contact_hyperfine_field_T": null}}}, "structure": {"cell": {"a": 7.215, "b": 3.8, "c": 8.833}, "sites": [["Hf", "4c", 0.0547, 0.25, 0.16], ["Ti", "4c", 0.1284, 0.25, 0.5584], ["Sb", "4c", 0.2501, 0.25, 0.8566]], "relaxed_in": "r²SCAN", "starting_structure": "a calculated one from the Open Quantum Materials Database"}, "ground_state": {"method": "r²SCAN", "program": "dft", "energy_above_hull_meV_per_atom": 0, "magnetic_order": "antiferromagnetic"}, "notes_on_the_results": {"notes": ["At Sb the calculation gives a contact hyperfine field of size 0.9 T.", "By Löwdin's projections, Sb's valence shell holds 1.43 s and 3.78 p electrons, of which the p orbital along the axis of Vzz holds 1.24 electrons, and the two across it 1.27 each on average. These counts move charge from anions to cations, so they compare only between sites with like neighbours, and to about 0.03 electron. In our tests an imbalance of under 0.2 electron followed the gradient poorly. In a few test crystals an s electron was worth about −19 mm/s of shift, and a p electron +1.", "The remaining notes are on the crystal's structure and ground state.", "DFT often gives a metal weak moments that the real one lacks, so this one's may not be real.", "In its magnetic order, a distortion shifts atoms by up to 0.02 Å, which is averaged out in the structure that is given."]}, "run_times": {"this_property": ["r²SCAN single point with electric field gradients, 2 runs (24 atoms, spin-polarised): 2.6 min (200 k-points) and 5.9 min (420 k-points) on 16 vCPUs (AMD EPYC).", "r²SCAN single point (24 atoms, 200 k-points, spin-polarised): 3.3 min on 16 vCPUs (AMD EPYC).", "Together these used 3.2 vCPU-hours."]}}